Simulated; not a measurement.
{"formula": "Cs2Pd3S4", "space_group": "Fmmm", "property": "Seebeck coefficient against doping and temperature", "of": {"carriers": "electrons"}, "method": {"name": "Boltzmann equation at a constant relaxation time, on r²SCAN's bands with spin–orbit coupling and without rVV10", "program": "The DFT code and BoltzTraP2 26.3.1", "known_error": "In our only tests with gaps over 1 eV in r²SCAN, on three oxides and TiCoSb, whose gaps reach 2.2 eV, it fell short of all 14 measured coefficients, typically by a third."}, "notes": ["BoltzTraP2 interpolated the bands from 410 k-points that symmetry leaves distinct, and misses further points near the edges by about 1 meV.", "Each mass is that of one parabolic band with as many electrons and the same conductivity or Seebeck coefficient.", "The values without an axis are for grains of all orientations side by side.", "While one sign of carrier conducts, the coefficient depends on how the relaxation time changes with energy, and not on its length. The second set of values has scattering in proportion to the density of states, which in doped crystals missed measurements by more, nearly always falling short, and sometimes had the wrong sign.", "The highest power factor is sought among the dopings of 10¹⁷ to 10²¹ per cm³ that give the coefficient the carriers' own sign, and leave the Fermi level within 0.5 eV of the gap.", "Doping only moves the Fermi level in the static crystal's bands, which is crude at 10²¹ per cm³. Phonon drag and polarons are left out, and whether the crystal can be so doped or so heated isn't calculated.", "The remaining notes are on the crystal's structure and ground state.", "The gap in r²SCAN+rVV10 is typically 20 to 30% too narrow, by our tests."], "values": {"net_doping_per_cm3": [1e+18, 1e+19, 1e+20, 1e+21], "seebeck_coefficient_microvolt_per_K": {"300 K": [-676, -479, -285, -106], "600 K": [-749, -550, -352, -158], "900 K": [-779, -585, -387, -189]}, "seebeck_coefficient_with_scattering_by_density_of_states_microvolt_per_K": {"300 K": [-598, -401, -215, -74], "600 K": [-698, -500, -304, -117], "900 K": [-741, -547, -350, -156]}, "seebeck_coefficient_by_axis_microvolt_per_K": {"a": {"300 K": [-655, -458, -265, -97], "600 K": [-740, -541, -344, -154], "900 K": [-775, -581, -383, -187]}, "b": {"300 K": [-716, -517, -318, -119], "600 K": [-766, -568, -369, -170], "900 K": [-792, -597, -398, -199]}, "c": {"300 K": [-684, -486, -291, -103], "600 K": [-741, -542, -344, -144], "900 K": [-763, -571, -372, -172]}}, "conductivity_over_relaxation_time_1e18_per_ohm_m_s": {"300 K": [0.022, 0.21, 2.1, 19], "600 K": [0.016, 0.16, 1.6, 14], "900 K": [0.012, 0.12, 1.2, 11]}, "conductivity_over_relaxation_time_by_axis_1e18_per_ohm_m_s": {"a": {"300 K": [0.036, 0.36, 3.5, 27], "600 K": [0.024, 0.24, 2.4, 20], "900 K": [0.018, 0.18, 1.8, 16]}, "b": {"300 K": [0.017, 0.17, 1.8, 20], "600 K": [0.016, 0.16, 1.6, 16], "900 K": [0.013, 0.13, 1.3, 12]}, "c": {"300 K": [0.011, 0.11, 1.1, 10], "600 K": [0.0084, 0.084, 0.83, 7.2], "900 K": [0.006, 0.059, 0.59, 5.1]}}, "undoped_seebeck_coefficient_microvolt_per_K": {"900 K": -659}, "undoped_seebeck_coefficient_with_scattering_by_density_of_states_microvolt_per_K": {"900 K": -627}, "undoped_seebeck_coefficient_by_axis_microvolt_per_K": {"a": {"900 K": -655}, "b": {"900 K": -747}, "c": {"900 K": -501}}, "undoped_conductivity_over_relaxation_time_1e18_per_ohm_m_s": {"900 K": 0.0014}, "undoped_conductivity_over_relaxation_time_by_axis_1e18_per_ohm_m_s": {"a": {"900 K": 0.0021}, "b": {"900 K": 0.0015}, "c": {"900 K": 0.00076}}, "undoped_carriers_of_each_sign_per_cm3": {"900 K": 9.7e+16}, "fermi_level_above_the_conduction_band_bottom_eV": {"300 K": [-0.13, -0.07, -0.01, 0.08], "600 K": [-0.33, -0.21, -0.09, 0.04], "900 K": [-0.56, -0.38, -0.2, 0.0]}, "conductivity_mass_in_electron_masses": {"300 K": [1.3, 1.3, 1.3, 1.5], "600 K": [1.7, 1.7, 1.7, 2.0], "900 K": [2.3, 2.3, 2.3, 2.6]}, "seebeck_mass_in_electron_masses": {"300 K": [4.1, 4.1, 4.2, 3.9], "600 K": [3.6, 3.6, 3.6, 3.3], "900 K": [3.1, 3.1, 3.1, 2.9]}, "highest_power_factor_over_relaxation_time_1e10_W_per_m_K2_s": {"300 K": 25, "600 K": 37, "900 K": 39}, "doping_at_that_power_factor_per_cm3": {"300 K": 5e+20, "600 K": 7e+20, "900 K": 1e+21}, "seebeck_coefficient_at_that_power_factor_microvolt_per_K": {"300 K": -163, "600 K": -183, "900 K": -192}, "gap_of_these_bands_eV": 1.5}, "structure": {"cell": {"a": 6.281, "b": 10.658, "c": 13.931}, "sites": [["Cs", "8i", 0, 0, 0.3388], ["Pd", "4a", 0, 0, 0], ["Pd", "8e", 0.25, 0.25, 0], ["S", "16m", 0, 0.1681, 0.1096]], "relaxed_in": "r²SCAN+rVV10", "starting_structure": "a measured one from the Crystallography Open Database"}, "ground_state": {"method": "r²SCAN+rVV10", "program": "dft", "energy_above_hull_meV_per_atom": 0, "magnetic_order": "none"}, "notes_on_the_results": {"notes": ["The bands have a gap of 1.50 eV, against a gap of 1.51 eV without spin–orbit coupling.", "Within 0.3 eV of their bottom, the conduction bands have minima at a point near k = (0.39, 0, 1) (2 valleys), at a point near k = (0.01, 0.68, 0.99) (2 valleys, 0.03 eV higher), at the zone-boundary point k = (0, 1, 0) (one valley, 0.18 eV higher), at a point near k = (0.58, 0.42, 0.03) (2 valleys, 0.21 eV higher) and further off at other points. Here k is in the reciprocal axes of the conventional cell. Valleys with a barrier of under 15 meV between them count as one.", "The undoped values hang on the gap, and the coefficient above all on the assumption that electrons and holes have the same relaxation time. At 900 K they hold only for a perfect crystal, since a real one's defects can outnumber so few carriers. At 300 and 600 K the gap is too wide for the sums to give them.", "The remaining notes are on the crystal's structure and ground state.", "The crystal's relaxation began in space group C2/m with 9 atoms in the primitive cell, and ended within 0.03 Å of the higher symmetry of space group Fmmm."]}, "run_times": {"this_property": ["r²SCAN single point, 2 runs (9 atoms): 5 s (45 k-points) and 17 s (180 k-points) on 4 vCPUs (AMD EPYC).", "r²SCAN single point with band energies (9 atoms, 45 k-points, bands at 112 k-points): 8 s on 16 vCPUs (AMD EPYC).", "r²SCAN single point with band energies, 2 runs (9 atoms, 45 k-points): 10 s (bands at 17 k-points) and 13 s (bands at 56 k-points) on 4 vCPUs (AMD EPYC).", "r²SCAN+SOC single point with band energies, 3 runs (9 atoms, 45 k-points): from 20 s (bands at 62 k-points) to 41 s (bands at 234 k-points) on 16 vCPUs (AMD EPYC), summing to 1.7 min.", "BoltzTraP2, band interpolation and Boltzmann transport (9 atoms, 9 bands, 410 irreducible k-points): 5 s on 4 vCPUs (Intel Xeon).", "BoltzTraP2, band interpolation and search for valleys (9 atoms, 9 bands, 410 irreducible k-points): 3 s on 4 vCPUs (Intel Xeon).", "Together these used 32 vCPU-minutes."]}}